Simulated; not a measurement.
{"formula": "GeV4Te8", "space_group": "F-43m", "property": "lattice thermal conductivity", "of": {"temperature_K": 300}, "method": {"name": "harmonic phonons by finite displacements in r²SCAN+rVV10", "program": "Our DFT code for the forces and phonopy 4.13 for the interpolation, with our own scripts for the force constants and sums", "known_error": "In our tests of r²SCAN, 11 of 136 crystals with a measured structure had an imaginary mode, and in 7 crystals whose lowest mode was at 20i to 73i cm⁻¹, VASP's lay within 9 cm⁻¹ of it."}, "notes": ["The electrons are smeared by 0.15 eV, which weakens any anomaly that comes from the Fermi surface.", "The k-points can move a metal's low modes far: in our tests a denser mesh raised one by half in one metal, and made a large imaginary one real in another.", "The values leave out spin–orbit coupling.", "The remaining notes are on the crystal's structure and ground state.", "r²SCAN+rVV10 can give a metal moments that are too large, or that the real one lacks, and can choose the wrong order."], "caution": "Some of these results are doubtful; see the notes after them.", "structure": {"cell": {"a": 11.119}, "sites": [["Ge", "4a", 0, 0, 0], ["V", "16e", 0.3918, 0.3918, 0.3918], ["Te", "16e", 0.1387, 0.1387, 0.1387], ["Te", "16e", 0.6301, 0.6301, 0.6301]], "relaxed_in": "r²SCAN+rVV10", "starting_structure": "a calculated one, made by putting other elements into a structure from the Materials Project or the Crystallography Open Database and relaxing it with the learned potential PET-OMat"}, "values": {"conductivity_W_per_m_K": null}, "ground_state": {"method": "r²SCAN+rVV10", "program": "our DFT code", "energy_above_hull_meV_per_atom": 56, "magnetic_order": "ferromagnetic", "kind_of_order_is_decided_in_this_method": false}, "notes_on_the_results": {"notes": ["No conductivity was calculated, since the Boltzmann equation needs every phonon to be real.", "The imaginary modes weren't calculated again with more k-points, although too few can make one where the bands are steep.", "There are imaginary modes at 3 of the 3 wavevectors that were calculated. The lowest calculated mode is 171i cm⁻¹ at X. It has 83% of its kinetic energy on V and 17% on Te. V moves furthest. So in r²SCAN the crystal would distort at 0 K, but that functional can invent such a mode in a magnetic metal. In our test it gave a stable ferromagnet (hcp Co) a mode of about 250i cm⁻¹ in two codes, where PBEsol has a real one at 266 cm⁻¹. But 13% of the modes in its spectrum are imaginary, against 1% in that test.", "The remaining notes are on the crystal's structure and ground state.", "The search of magnetic orders also led to another form, with space group I-4m2 and 26.49 Å³ per atom, which is 5 meV per atom lower, and which the energy above the hull doesn't count.", "The magnetic order is undecided, since the lowest states are too close to rank with confidence."]}, "run_times": {"this_property": ["Our DFT code, r²SCAN+rVV10 single point (13 atoms, 128 k-points, spin-polarised): 52 s on 4 vCPUs (AMD EPYC).", "Our DFT code, r²SCAN+rVV10 single point, 23 runs (spin-polarised): from 53 s (13 atoms, 128 k-points) to 2.8 min (26 atoms, 64 k-points) on 16 vCPUs (AMD EPYC), summing to 46 min.", "phonopy, phonon spectrum and thermal properties from given force constants (13 atoms): 2 s on 4 vCPUs (AMD EPYC).", "phonopy, phonon density of states from given force constants (13 atoms): 2 s on 4 vCPUs (AMD EPYC).", "Together these used 12 vCPU-hours."]}}